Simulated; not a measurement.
{"molecule": "CoOCl", "what": "How chlorooxocobalt ionises, takes up an electron and breaks into ions, in the gas", "formula": "ClCoO", "about": "Each species is calculated as one molecule in vacuum, in its lowest form found. Molecules are chosen to fill series, and some have never been made.", "series": ["The ions of MOCl, in the gas", "The ions of Co(O)X, in the gas", "The ions of CoOClₙ, in the gas", "Ions by the loss of O from MOCl, in the gas", "Ions by the loss of O from Co(O)X, in the gas", "Ions by the loss of O from CoOClₙ, in the gas", "Ions by the loss of Cl from MOCl, in the gas", "Ions by the loss of X from Co(O)X, in the gas"], "method": {"program": "PySCF 2.15.1, with density fitting. Our own code converges most of its orbitals, by direct minimisation, moves the atoms, and does some of its sums in a faster order.", "structures": "Relaxed in ωB97X-D3(BJ) and def2-TZVP (def2-SVP on C and H past 12 atoms), with core potentials beyond Kr, and with diffuse s and p functions for an anion. Differences of its forces gave the harmonic vibrations. Hirshfeld's charges and spins rest on spherical, spin-restricted Hartree–Fock atoms in their ground configurations, with fractional fillings.", "search": "A neutral's shapes, conformers and spins were searched with the learned potential OrbMol-v2, and then with DFT. Each ion was relaxed in its likely spins, first in def2-SVP, from the neutral's structure, from forms that the potential proposed and, with up to 8 atoms, from stretched and bent ones. It's the lowest form that any start reached, even if its bonds changed. Other isomers weren't searched for, and may lie lower.", "energies": "Differences of single points on those structures, with all electrons and scalar relativity (X2C), in x2c-TZVPPall with diffuse s, p and d functions (on H, x2c-TZVPall with a diffuse s). Each electronic state is the lowest found in ωB97X-D3(BJ), and the other methods start from it. Open shells are unrestricted, and so is a singlet where that was found to lower it. The main method is ωB97M-V, whose VV10 term is added after convergence, and B2GP-PLYP is a double hybrid. Each species has the spin that is lowest in ωB97M-V, unless all three other functionals put another lower. PBE0, and r²SCAN more so, tend to spread a hole or an extra electron too widely, which makes such ions too stable. An anion counts only if it holds its electron, in ωB97M-V and at its own structure, since the energy of one that doesn't depends on the basis.", "CCSD(T)": "On BHandHLYP's determinant of the same state, in x2c-QZVPPall with diffuse s to f functions (on H, x2c-TZVPPall with diffuse s and p). The empty orbitals are cut to the natural ones with fillings over about 10⁻⁴, and MP2 adds the rest. The valence is correlated, with the outer core of groups 1 to 12 and the filled d shell of groups 13 and 14. It isn't extrapolated to a complete basis.", "shared_terms": "Every method's value includes the same spin–orbit shift, from two-component X2C with Boettger's screening, in a split-valence basis, with 30% exact and 70% non-collinear Slater exchange, whose spin part is scaled where a transition metal's spin would otherwise change. In tests that scaling itself lowered a state by up to 0.14 eV (2% of an ionisation energy), and which states had it isn't recorded. The shift can also miss much of a degenerate level's lowering, which matters most in small radicals of heavy metals. Adiabatic values and thresholds are for 0 K, with the same unscaled zero-point energies. Vertical ones have none. An affinity is positive where the anion lies below the neutral.", "neutrals_whose_search_was_refined_in_PBE0-D3(BJ)_in_dft": ["CoCl"]}, "checks_against_measurements": ["On 24 measured vertical ionisation energies of transition metals' compounds (d⁰ and d¹⁰ halides and oxides, metallocenes and two carbonyls), ωB97M-V is off by a mean of 0.22 eV (2.3%), which passes the limit of 5% that was set beforehand, as do its trends. It had no case like this one, so this counts as unchecked.", "On 23 measured adiabatic ionisation energies of transition metals' compounds (small oxides, carbonyls, Cp compounds and three monofluorides), ωB97M-V is off by a mean of 0.22 eV (2.9%), which passes the limit of 5% that was set beforehand, as do its trends. It had no case like this one, so this counts as unchecked.", "On 36 measured adiabatic electron affinities of transition metals' compounds (mostly oxides and carbonyls, with only two halides), ωB97M-V is off by a mean of 0.20 eV (9.8%), which passes the limit of 12% that was set beforehand, as do its trends. It had no case like this one, so this counts as unchecked.", "On 14 measured vertical detachment energies (two thirds of them of metal halides' closed-shell anions), ωB97M-V is off by a mean of 0.13 eV (2.7%), but that is too few to judge. It gave no value for 1 more. Its mean signed error is -2.0%, and its largest is 0.22 eV. Its differences between related molecules are 17% off, and 5 of the 5 that are clearly not zero have the right sign. The other methods' mean errors are PBE0-D3(BJ) 11.1% on 14, r²SCAN-D4 15.0% on 14, B2GP-PLYP-D3(BJ) 5.4% on 14, CCSD(T) 1.2% on 14.", "On 16 measured thresholds of dissociative ionisation (of halomethanes, three hydrides and three carbonyls), ωB97M-V is off by a mean of 0.25 eV (2.1%), which passes the limit of 3% that was set beforehand, as do its trends. It had no case like this one, so this counts as unchecked.", "Vertical affinities and the other thresholds have no check of their own."], "check_of_the_search": "120 of these molecules, of up to 25 atoms, were drawn at random and calculated again from other starts, with twice the search. Of 63 main-group ones, 59 kept their ionisation energies and adiabatic affinity within 0.05 eV (about 0.5% of an ionisation energy), and in 1 a value changed by over 0.2 eV or only one search found the ion. Of 57 with a transition metal, 54 kept their ionisation energies and adiabatic affinity within 0.05 eV (about 0.5% of an ionisation energy), and in none a value changed by over 0.2 eV or only one search found the ion.", "check_in_a_second_code": "Psi4 1.11 repeated ωB97M-V's single points for 56 small molecules drawn at random, from its own first guess and with no search for the electronic state. Of 99 adiabatic ionisation energies and affinities, 88 agree within 0.02 eV (about 0.2% of an ionisation energy, or 1% of an affinity), and 9 differ by over 0.1 eV. In 8 of those Psi4's total energies are the higher, as they would be if it stopped in a higher state. The median difference is 0.3 meV. ", "doubts": ["Some of these results are doubtful; see the notes after them."], "ionisation": {"vertical_ionisation_energy": {"eV": {"ωB97M-V": 11.26, "PBE0-D3(BJ)": 11.14, "r²SCAN-D4": 10.9, "B2GP-PLYP-D3(BJ)": 12.07, "CCSD(T)": 11.36}, "agreement": "They agree on its sign, and span 1.17 eV (10% of ωB97M-V's).", "of_which_eV": {"spin–orbit": -0.11}}, "adiabatic_ionisation_energy": {"eV": {"ωB97M-V": 11.15, "PBE0-D3(BJ)": 11.02, "r²SCAN-D4": 10.56, "B2GP-PLYP-D3(BJ)": 12.2, "CCSD(T)": 10.93}, "agreement": "They agree on its sign, and span 1.64 eV (15% of ωB97M-V's).", "of_which_eV": {"zero-point": 0.0, "spin–orbit": 0.0}}, "the_ion's_relaxation_from_the_neutral's_structure_in_ωB97M-V_eV": -0.21, "the_orbital_that_is_emptied_in_ωB97M-V": {"percent_on": {"Cl 3p": 82, "Co 3d": 14}, "rms_radius_Å": 1.4, "without_that_electron_it_is_a": "quartet"}}, "attachment": {"vertical_electron_affinity": {"eV": {"ωB97M-V": 2.91, "PBE0-D3(BJ)": 2.67, "r²SCAN-D4": 2.6, "B2GP-PLYP-D3(BJ)": 2.52, "CCSD(T)": 2.78}, "agreement": "They agree on its sign, and span 0.39 eV (13% of ωB97M-V's).", "of_which_eV": {"spin–orbit": 0.0}}, "adiabatic_electron_affinity": {"eV": {"ωB97M-V": 2.94, "PBE0-D3(BJ)": 2.69, "r²SCAN-D4": 2.62, "B2GP-PLYP-D3(BJ)": 2.53, "CCSD(T)": 2.8}, "agreement": "They agree on its sign, and span 0.41 eV (14% of ωB97M-V's).", "of_which_eV": {"zero-point": 0.0, "spin–orbit": -0.01}}, "anion's_vertical_detachment_energy": {"eV": {"ωB97M-V": 3.03, "PBE0-D3(BJ)": 2.78, "r²SCAN-D4": 2.71, "B2GP-PLYP-D3(BJ)": 2.6, "CCSD(T)": 2.89}, "agreement": "They agree on its sign, and span 0.43 eV (14% of ωB97M-V's).", "of_which_eV": {"spin–orbit": 0.0}}, "the_ion's_relaxation_from_the_neutral's_structure_in_ωB97M-V_eV": -0.04, "the_extra_electron's_orbital_in_the_relaxed_anion_in_ωB97M-V": {"percent_on": {"Co 3d": 56, "Co 4s": 33, "O 2p": 10}, "rms_radius_Å": 1.3, "without_that_electron_it_is_a": "quintet"}}, "breaking": {"a_threshold_is": "The least energy that an electron has to bring, for two parts at rest in their lowest forms. An ion can appear later than that, since no barrier or rate of breaking is calculated, and attachment happens only at the molecule's resonances, which aren't calculated either. A negative threshold means that the step gives out energy. To break a bond into neutrals or an ion pair, an electron usually has to excite the molecule first, which can take several eV more than the energy given. Only the breaks that are listed were calculated, and another, such as one within a ligand or the loss of H2 or HX, may need less.", "breaks": [{"parts": [{"species": "CoCl", "name": "cobalt monochloride", "spins": {"CoCl": "triplet", "CoCl⁺": "quartet", "CoCl⁻": "quartet"}, "in_ωB97M-V_eV": {"adiabatic ionisation energy": 8.75, "adiabatic electron affinity": 1.36}}, {"species": "O", "name": "oxygen atom", "spins": {"O": "triplet", "O⁺": "quartet", "O⁻": "doublet"}, "in_ωB97M-V_eV": {"adiabatic ionisation energy": 13.79, "adiabatic electron affinity": 1.47}}], "thresholds": [{"bond dissociation energy at 0 K": "CoOCl → CoCl + O", "eV": {"ωB97M-V": 3.86, "PBE0-D3(BJ)": 4.15, "r²SCAN-D4": 4.79, "B2GP-PLYP-D3(BJ)": 4.83, "CCSD(T)": 4.57}, "agreement": "They agree on its sign, and span 0.97 eV (25% of ωB97M-V's).", "of_which_eV": {"zero-point": -0.07, "spin–orbit": -0.09}}, {"dissociative ionisation": "e⁻ + CoOCl → CoCl⁺ + O + 2 e⁻", "eV": {"ωB97M-V": 12.6, "PBE0-D3(BJ)": 12.74, "r²SCAN-D4": 13.49, "B2GP-PLYP-D3(BJ)": 13.09, "CCSD(T)": 13.12}, "agreement": "They agree on its sign, and span 0.89 eV (7% of ωB97M-V's).", "of_which_eV": {"zero-point": -0.06, "spin–orbit": 0.0}, "dissociation_energy_of_CoOCl⁺_into_these_in_ωB97M-V_eV": 1.45}, {"dissociative ionisation": "e⁻ + CoOCl → CoCl + O⁺ + 2 e⁻", "eV": {"ωB97M-V": 17.65, "PBE0-D3(BJ)": 17.98, "r²SCAN-D4": 18.48, "B2GP-PLYP-D3(BJ)": 18.48, "CCSD(T)": 18.08}, "agreement": "They agree on its sign, and span 0.83 eV (5% of ωB97M-V's).", "of_which_eV": {"zero-point": -0.07, "spin–orbit": -0.09}, "dissociation_energy_of_CoOCl⁺_into_these_in_ωB97M-V_eV": 6.5}, {"dissociative attachment": "e⁻ + CoOCl → CoCl⁻ + O", "eV": {"ωB97M-V": 2.5, "PBE0-D3(BJ)": 2.69, "r²SCAN-D4": 3.22, "B2GP-PLYP-D3(BJ)": 3.12, "CCSD(T)": 2.99}, "agreement": "They agree on its sign, and span 0.72 eV (29% of ωB97M-V's).", "of_which_eV": {"zero-point": -0.08, "spin–orbit": 0.0}, "dissociation_energy_of_CoOCl⁻_into_these_in_ωB97M-V_eV": 5.44}, {"dissociative attachment": "e⁻ + CoOCl → CoCl + O⁻", "eV": {"ωB97M-V": 2.39, "PBE0-D3(BJ)": 2.78, "r²SCAN-D4": 3.3, "B2GP-PLYP-D3(BJ)": 3.45, "CCSD(T)": 3.18}, "agreement": "They agree on its sign, and span 1.06 eV (44% of ωB97M-V's).", "of_which_eV": {"zero-point": -0.07, "spin–orbit": -0.09}, "dissociation_energy_of_CoOCl⁻_into_these_in_ωB97M-V_eV": 5.33}, {"ion pair": "e⁻ + CoOCl → CoCl⁺ + O⁻ + e⁻", "eV": {"ωB97M-V": 11.14, "PBE0-D3(BJ)": 11.37, "r²SCAN-D4": 12.0, "B2GP-PLYP-D3(BJ)": 11.71, "CCSD(T)": 11.73}, "agreement": "They agree on its sign, and span 0.86 eV (8% of ωB97M-V's).", "of_which_eV": {"zero-point": -0.06, "spin–orbit": 0.0}}]}, {"parts": [{"species": "CoO", "name": "cobalt monoxide", "spins": {"CoO": "quartet", "CoO⁺": "quintet", "CoO⁻": "quintet"}, "in_ωB97M-V_eV": {"adiabatic ionisation energy": 8.7, "adiabatic electron affinity": 1.51}}, {"species": "Cl", "name": "chlorine atom", "spins": {"Cl": "doublet", "Cl⁺": "triplet", "Cl⁻": "singlet"}, "in_ωB97M-V_eV": {"adiabatic ionisation energy": 12.99, "adiabatic electron affinity": 3.59}}], "thresholds": [{"bond dissociation energy at 0 K": "CoOCl → CoO + Cl", "eV": {"ωB97M-V": 3.96, "PBE0-D3(BJ)": 4.13, "r²SCAN-D4": 4.24, "B2GP-PLYP-D3(BJ)": 4.71, "CCSD(T)": 4.03}, "agreement": "They agree on its sign, and span 0.75 eV (19% of ωB97M-V's).", "of_which_eV": {"zero-point": -0.04, "spin–orbit": -0.04}}, {"dissociative ionisation": "e⁻ + CoOCl → CoO⁺ + Cl + 2 e⁻", "eV": {"ωB97M-V": 12.65, "PBE0-D3(BJ)": 12.71, "r²SCAN-D4": 12.9, "B2GP-PLYP-D3(BJ)": 12.79, "CCSD(T)": 12.71}, "agreement": "They agree on its sign, and span 0.25 eV (2% of ωB97M-V's).", "of_which_eV": {"zero-point": -0.05, "spin–orbit": -0.04}, "dissociation_energy_of_CoOCl⁺_into_these_in_ωB97M-V_eV": 1.5}, {"dissociative ionisation": "e⁻ + CoOCl → CoO + Cl⁺ + 2 e⁻", "eV": {"ωB97M-V": 16.94, "PBE0-D3(BJ)": 17.1, "r²SCAN-D4": 17.27, "B2GP-PLYP-D3(BJ)": 17.6, "CCSD(T)": 16.93}, "agreement": "They agree on its sign, and span 0.67 eV (4% of ωB97M-V's).", "of_which_eV": {"zero-point": -0.04, "spin–orbit": -0.01}, "dissociation_energy_of_CoOCl⁺_into_these_in_ωB97M-V_eV": 5.79}, {"dissociative attachment": "e⁻ + CoOCl → CoO⁻ + Cl", "eV": {"ωB97M-V": 2.44, "PBE0-D3(BJ)": 2.56, "r²SCAN-D4": 2.67, "B2GP-PLYP-D3(BJ)": 2.76, "CCSD(T)": 2.47}, "agreement": "They agree on its sign, and span 0.32 eV (13% of ωB97M-V's).", "of_which_eV": {"zero-point": -0.04, "spin–orbit": -0.04}, "dissociation_energy_of_CoOCl⁻_into_these_in_ωB97M-V_eV": 5.38}, {"dissociative attachment": "e⁻ + CoOCl → CoO + Cl⁻", "eV": {"ωB97M-V": 0.37, "PBE0-D3(BJ)": 0.61, "r²SCAN-D4": 0.67, "B2GP-PLYP-D3(BJ)": 1.2, "CCSD(T)": 0.51}, "agreement": "They agree on its sign, and span 0.83 eV (224% of ωB97M-V's).", "of_which_eV": {"zero-point": -0.04, "spin–orbit": 0.0}, "dissociation_energy_of_CoOCl⁻_into_these_in_ωB97M-V_eV": 3.31}, {"ion pair": "e⁻ + CoOCl → CoO⁺ + Cl⁻ + e⁻", "eV": {"ωB97M-V": 9.06, "PBE0-D3(BJ)": 9.19, "r²SCAN-D4": 9.33, "B2GP-PLYP-D3(BJ)": 9.28, "CCSD(T)": 9.19}, "agreement": "They agree on its sign, and span 0.27 eV (3% of ωB97M-V's).", "of_which_eV": {"zero-point": -0.05, "spin–orbit": 0.0}}]}], "notes": ["In ωB97M-V the lowest dissociative ionisation here is e⁻ + CoOCl → CoCl⁺ + O + 2 e⁻, at 12.60 eV. Another is lower in PBE0-D3(BJ), r²SCAN-D4, B2GP-PLYP-D3(BJ) and CCSD(T).", "In ωB97M-V the lowest dissociative attachment here is e⁻ + CoOCl → CoO + Cl⁻, at 0.37 eV. It's the lowest in the other methods too."]}, "structures": [{"species": "CoOCl", "spin": "quintet", "⟨S²⟩_in_ωB97M-V": 6.02, "spins_relaxed": ["singlet", "triplet", "quintet"], "starts_relaxed": {"by the learned potential": 26, "by DFT": 16}, "in_ωB97X-D3(BJ)": {"parts": [{"part": "Co", "count": 1, "Hirshfeld_charge_e": 0.57, "Hirshfeld_spin": 2.9}, {"part": "O", "count": 1, "distances_Å": {"Co–O": 1.617}, "Hirshfeld_charge_e": -0.29, "Hirshfeld_spin": 1.0}, {"part": "Cl", "count": 1, "distances_Å": {"Co–Cl": 2.131}, "Hirshfeld_charge_e": -0.28, "Hirshfeld_spin": 0.1}], "angles_degrees": {"Cl–Co–O": [180]}, "zero_point_energy_eV": 0.093, "harmonic_wavenumbers_cm⁻¹": "99 99 416 890", "atoms_Å": "Co 0.000 0.000 0.000; O 1.512 -0.139 0.555; Cl -1.992 0.182 -0.732"}}, {"species": "CoOCl⁺", "spin": "quartet", "⟨S²⟩_in_ωB97M-V": 3.84, "spins_relaxed": ["doublet", "quartet", "sextet"], "electronic_energies_of_other_low_spins_over_this_one_eV": {"sextet": {"ωB97M-V": 0.06, "PBE0-D3(BJ)": 0.04, "r²SCAN-D4": 0.38, "B2GP-PLYP-D3(BJ)": -0.6}, "doublet": {"ωB97M-V": 0.29, "PBE0-D3(BJ)": 0.33, "r²SCAN-D4": 0.98, "B2GP-PLYP-D3(BJ)": -0.15, "note": "This is a mixture of spins (⟨S²⟩ is 2.65 in ωB97M-V), so the pure doublet's gap may differ much."}}, "starts_relaxed": {"by the learned potential": 54, "by DFT": 22}, "in_ωB97X-D3(BJ)": {"parts": [{"part": "Co", "count": 1, "Hirshfeld_charge_e": 0.84, "Hirshfeld_spin": 2.06}, {"part": "O", "count": 1, "distances_Å": {"Co–O": 1.553}, "Hirshfeld_charge_e": 0.01, "Hirshfeld_spin": 0.91}, {"part": "Cl", "count": 1, "distances_Å": {"Co–Cl": 2.007}, "Hirshfeld_charge_e": 0.15, "Hirshfeld_spin": 0.02}], "angles_degrees": {"Cl–Co–O": [108]}, "zero_point_energy_eV": 0.098, "harmonic_wavenumbers_cm⁻¹": "182 467 926", "atoms_Å": "Co 0.000 0.000 0.000; O 0.862 -0.680 1.099; Cl -1.893 -0.627 0.227"}}, {"species": "CoOCl⁻", "spin": "quartet", "⟨S²⟩_in_ωB97M-V": 3.78, "spins_relaxed": ["doublet", "quartet"], "starts_relaxed": {"by the learned potential": 40, "by DFT": 9}, "in_ωB97X-D3(BJ)": {"parts": [{"part": "Co", "count": 1, "Hirshfeld_charge_e": 0.02, "Hirshfeld_spin": 2.4}, {"part": "O", "count": 1, "distances_Å": {"Co–O": 1.659}, "Hirshfeld_charge_e": -0.58, "Hirshfeld_spin": 0.54}, {"part": "Cl", "count": 1, "distances_Å": {"Co–Cl": 2.198}, "Hirshfeld_charge_e": -0.44, "Hirshfeld_spin": 0.06}], "angles_degrees": {"Cl–Co–O": [180]}, "zero_point_energy_eV": 0.092, "harmonic_wavenumbers_cm⁻¹": "126 128 334 889", "atoms_Å": "Co 0.000 0.000 0.000; O 0.357 1.384 -0.841; Cl -0.473 -1.834 1.115"}}], "notes_on_the_results": {"doubts": ["ωB97M-V is 0.79 eV from CCSD(T) for e⁻ + CoOCl → CoCl + O⁻ (and over 0.35 eV for 5 more thresholds), so the main value is unsure.", "CCSD(T) is unsure, since its triples move it by 0.72 eV for e⁻ + CoOCl → CoCl⁺ + O + 2 e⁻ (and over 0.6 eV for 1 more threshold).", "The double hybrid lies 1.05 eV outside the other functionals' range for the adiabatic ionisation energy (and over 0.6 eV for the vertical ionisation energy). Either side may be wrong, as where one determinant describes a species badly.", "The methods disagree on the spin of CoOCl⁺: the sextet is lower in B2GP-PLYP-D3(BJ), by up to 0.60 eV. The relaxed CoOCl⁺ is taken as the quartet in every method.", "The methods disagree on the spin of CoOCl⁺: the doublet is lower in B2GP-PLYP-D3(BJ), by up to 0.15 eV. The relaxed CoOCl⁺ is taken as the quartet in every method.", "In the reference determinant of CCSD(T), CoOCl⁺ is a mixture of spins (⟨S²⟩ is 4.15, against 3.75 for a pure quartet), which makes CCSD(T) and B2GP-PLYP-D3(BJ) less sure.", "In B2GP-PLYP-D3(BJ), CoOCl⁺ slid away from the electronic state that it started in.", "In the reference determinant of CCSD(T), CoCl is a mixture of spins (⟨S²⟩ is 2.62, against 2.00 for a pure triplet), which makes CCSD(T) and B2GP-PLYP-D3(BJ) less sure.", "In B2GP-PLYP-D3(BJ), CoCl slid away from the electronic state that it started in.", "In the reference determinant of B2GP-PLYP-D3(BJ), CoO is a mixture of spins (⟨S²⟩ is 4.24, against 3.75 for a pure quartet), which makes B2GP-PLYP-D3(BJ) less sure.", "The triplet of CoO⁻ lies too close to its quintet to be sure of its spin.", "In ωB97M-V, CoOCl⁺ at the neutral's structure is a mixture of spins (⟨S²⟩ is 4.58, against 3.75 for a pure quartet), and no energy is corrected for that."]}, "run_times": ["search over shapes, conformers and spins, with the learned potential OrbMol-v2, 2 runs (2 to 3 atoms): 11 to 16 s each on 4 vCPUs (AMD EPYC).", "ωB97X-D3(BJ) relaxations of a neutral species, with its vibrations, and its single points in four functionals and with spin–orbit coupling, and its ions at that structure, its Hartree–Fock orbitals and its dipole in small fields, in PySCF, 5 runs (1 to 3 atoms): 20 to 596 s each on 4 vCPUs (AMD EPYC).", "CCSD(T) in a quadruple-zeta basis, in PySCF, 12 runs (2 to 3 atoms): 39 to 353 s each on 8 vCPUs (AMD EPYC, Intel Xeon).", "search over the ions' shapes, conformers and spins, with the learned potential OrbMol-v2 (3 atoms): 44 s on 4 vCPUs (AMD EPYC).", "ωB97X-D3(BJ) relaxations of a cation, with its vibrations, and its single points in four functionals and with spin–orbit coupling, in PySCF, 5 runs (1 to 3 atoms): 7 to 904 s each on 4 vCPUs (AMD EPYC).", "ωB97X-D3(BJ) relaxations of an anion, with its vibrations, and its single points in four functionals and with spin–orbit coupling, in PySCF, 5 runs (1 to 3 atoms): 10 to 426 s each on 4 vCPUs (AMD EPYC).", "CCSD(T) in a quadruple-zeta basis, in PySCF, 6 runs (1 atoms): 5 to 10 s each on 4 vCPUs (AMD EPYC)."]}